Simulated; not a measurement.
{"formula": "BaPd2F11", "space_group": "I4/mcm", "property": "magnetic ground state among collinear orders", "method": {"name": "r²SCAN", "program": "dft", "known_error": "On oxides and halides that come out as metals without a U in our tests, it told rightly whether a magnet has a net moment or is an antiferromagnet in 25 of 44, and gave moments to 32 of 38 that have no magnetic order. Its competing phases and elements may have used any of our builds. Put on one zero, their energies agreed within 0.13 meV per atom in nine of ten, but about one magnetic run in fifty ended in another state."}, "notes": ["The moments are spins alone, and a site's is that within a sphere whose radius is about 0.4 of its atom's shortest bond.", "A label such as F1 counts that element's sites, in the structure's order.", "Without a U, r²SCAN can turn an insulating oxide or halide with moments into a metal.", "r²SCAN can give a metal moments that are too large, or that the real one lacks, and can choose the wrong order."], "caution": "Some of these results are doubtful; see the notes after them.", "structure": {"cell": {"a": 9.135, "c": 11.12}, "sites": [["Ba", "4a", 0, 0, 0.25], ["Pd", "8h", 0.1538, 0.6538, 0], ["F", "4d", 0, 0.5, 0], ["F", "8h", 0.2956, 0.7956, 0], ["F", "32m", 0.0519, 0.2411, 0.3794]], "relaxed_in": "r²SCAN", "starting_structure": "a calculated one from the Alexandria database"}, "values": {"magnetic_order": "ferromagnetic", "kind_of_order_is_decided_in_this_method": false, "net_moment_μB_per_formula_unit": 1.0, "magnetisation_T": 0.05, "site_moments_μB": {"Pd": 0.18, "F1": 0.05, "F2": 0.08, "F3": 0.04}, "spin_polarisation_at_fermi_level_percent": -97, "whole_band_gap_of_the_insulating_spin_eV": 1.94, "list_of_orders": [{"order": "parallel spins", "energy_meV_per_magnetic_atom": 0}, {"order": "spins opposed in all of the Pd–Pd pairs at 6.09 Å", "energy_meV_per_magnetic_atom": 0.8}, {"order": "no moments", "energy_meV_per_magnetic_atom": 20}]}, "ground_state": {"method": "r²SCAN", "program": "dft", "energy_above_hull_meV_per_atom": 40}, "notes_on_the_results": {"notes": ["By their coarse meshes of k-points, the list's energies can be several meV off.", "The polarisation is averaged over about 0.1 eV, and is negative since it favours the minority spin.", "The magnetic order is undecided, since the lowest states are too close to rank with confidence. One of them has opposed spins and no net moment, and the values are for another. The pairs that F bridges at over 140° are Pd–F–Pd at 3.97 Å (180°).", "This is the lowest state found from eight collinear starts. The list's distances and energies, per Pd, are from rougher runs with fewer k-points, on the structure relaxed from parallel spins. With the full k-points, and relaxed only where that promised a gain, the best other state lies 0.8 meV per Pd higher.", "The ground state's Fermi level lies about 0.1 eV below a gap of about 1.7 eV, with 2 holes between them for every 28 atoms. It is a half-metal, with its gap in the majority spin."]}}